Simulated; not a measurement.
{"step": "MoBr4* + H* → MoBr3* + HBr*", "covered_by": "H*, 9 in the cell, or 7.3 a nm²", "face": "tetragonal MoSi₂(112)", "about": "Part of a network of reactions for the thermal atomic layer deposition of MoSi2 on itself. The slab was cut from the crystal at rev-vdW-DF2's lattice (a = 3.215, c = 7.867 Å), and is 8.3 Å thick, with its lowest 57% of atoms held and Si outermost. In rev-vdW-DF2 it had the lowest surface energy of 19 endings of 9 low-index faces that aren't polar, each in its smallest cell, at chemical potentials midway between those of the film's equilibria with its two neighbouring solids. In rev-vdW-DF2's tests of this slab with Cl, CO and an adatom, a finer k-mesh than the energies' moved an energy of adsorption by up to 0.02 eV (1.8%), a wider cell (where the site was the same) by 0.03 eV (2.3%), and more held layers by 0.09 eV (7.4%), where the percentages are of those energies' mean size. Its outer atoms shift off their symmetric places, in patterns that lie within 0.02 eV a cell of one another. The film is taken to be this form of the crystal, though it may grow in another, or be amorphous.", "method": "Plane-wave PAW DFT in our DFT code. rev-vdW-DF2 made the structures and vibrations, from starts that learned potentials proposed, and r²SCAN+rVV10, optB88-vdW and RPBE are single points on those structures. optB88-vdW is close kin to rev-vdW-DF2, so their agreement shows little. RPBE has no dispersion, so it binds large fragments too weakly, to the slab and to each other. A star marks what is adsorbed. Energies are electronic, with no zero-point energy unless they say so. PET-MAD ran with D3 dispersion. The slab is Mo24Si60, with its lowest 48 atoms held, in a cell of 1.24 nm² by 25 Å, with a dipole correction. Its k-mesh is 2×2 shifted for structures and 3×3 for energies, which are extrapolated from a Gaussian smearing of 0.2 eV. Each energy had a search for lower electronic states. rev-vdW-DF2's also tested for a magnet, and the other methods have spin only where it found one. In a bond or a structure the slab's atoms are marked (s) and the layer's (l), and z is from the slab's highest atom under the layer alone. Atoms count as bonded within 1.22 times the sum of their covalent radii plus 0.1 Å, and hollows of different stacking aren't told apart. Wavenumbers are with the slab held still, so by the reduced mass the stretch of a bond to one of its atoms is too low, by up to about half where that atom is much the lighter. The layer is held still too, so the stretch of a heavy atom's bond to one of its light atoms can be several times too low. The layer's copies are spectators, and whatever the equation names is added to them. Every structure has that same count, which stay whole on the slab but are arranged anew, and its energy is taken against the layer alone, as its own search arranged it, which needn't be the lowest way. What is added can squeeze the spectators into the rest of a small cell, which can cost more than on a wide face at this coverage. Only a metal atom that is added, bare or in a complex, may bond to spectators, and not if one of its ligands is their like. Any other bond to one counts as another species, and so as another step. Whether such a layer would form, or last at a process's temperature, isn't tested here. Each reactant and product is at its lowest found, in a cell of its own with the whole layer. But MoBr4* was sought by landing the free molecule, so a lower form may lie behind a barrier. A path may pass through such a form, and the values still count from the given one.", "the_layer_alone_in_rev-vdW-DF2": {"copies_by_their_bonds": {"H to 1 Si": 6, "H to 1 Mo and 1 Si": 3}}, "search": "The learned potential PET-MAD began 36 scans and 80 guesses with the bonds half made, tried tops in 80 further arrangements of the spectators, and refined the lowest. DFT tried 1 of its lowest paths, and a lower one may exist. Moves between sites, of the spectators too, are taken to be faster than the step.", "known_errors": ["Against 15 barriers of small molecules on Ru, Rh, Ir and NiAl, derived from measurements (three are those of functionals that match molecular beams, one of them RPBE), the mean absolute error was 0.41 eV (46% of the mean size) in rev-vdW-DF2, 0.50 (55%) in r²SCAN+rVV10, 0.35 (39%) in optB88-vdW and 0.16 (18%) in RPBE. On average rev-vdW-DF2 put the 7 from the gas 0.56 eV (77%) too low, the 5 splittings on the surface 0.29 eV (31%) too low and the 3 recombinations 0.28 eV (22%) too high. In rev-vdW-DF2, 29 differences between them of over 0.2 eV (0.87 on average) were 58% off, and 86% had the right sign. So rev-vdW-DF2 missed our pass mark (0.2 eV and 25%, with differences under 50% off and 85% right in sign). RPBE met it. Trends between faces are barely tested. No measured case had a halogen, a precursor or a large ligand, or was on Mo or a silicide.", "In all 26 whole reactions that were checked against tabulated enthalpies (of metal halides, carbonyls and RuO₄), all four methods put the way from the gaseous precursor to the film too far uphill, by a mean 1.6 to 1.9 eV a molecule (47% to 57% of the mean size). Their spread doesn't show this error, and how it's shared among the steps is unknown.", "That check is of clean faces. Among spectators only two values were checked, water's binding among O on Ru and CO's barrier to burning among O on Rh (with 0.44 of a layer, against the measured 0.5), and the mean absolute error was 0.18 eV (20% of the mean size) in rev-vdW-DF2, 0.33 (37%) in r²SCAN+rVV10, 0.18 (21%) in optB88-vdW and 0.27 (30%) in RPBE. These are too few for a pass.", "A lower arrangement may exist. A fragment that is no step's reactant has seldom had such a start.", "Of 161 random states and tops on covered faces, a search twice as long from another seed found one lower by over 0.1 eV for 29 (18%), by 1.12 eV at most, and only a higher one for 25. It found one for 1 of the 2 that had none.", "In 14 random cases with no spin in the narrower cells, VASP's r²SCAN+rVV10 gave the saddles' heights over their two ends within 0.008 eV of this program's on average (1.0% of their mean size), and 0.04 eV at worst."], "outcome": "On the lowest proposed path DFT couldn't converge this step's saddle, so the barrier is only an estimate, which may be too high or too low. The top is no stationary point: DFT relaxed it with its reacting coordinates held where PET-MAD's path was highest, and with springs on any other bond within the adsorbate that was about to part. ", "in_rev-vdW-DF2": {"apart": {"MoBr4*": "Mo to 1 Mo and 2 Si; Br to 1 Si (×3)", "H*": "H to 1 Si"}, "at_the_top": {"bonds_to_the_slab_Å": {"Mo1–Si(s)": [2.44, 2.45], "Br5–Si(s)": [2.53]}, "own_bonds_Å": {"Mo1–Br2": 2.42, "Mo1–Br4": 2.48, "Mo1–Br5": 2.56, "Br3–H6": 1.45}, "bader_charge_e": -0.39, "bader_charges_e": {"Mo1": 0.89, "Br2": -0.4, "Br3": -0.17, "Br4": -0.42, "Br5": -0.41, "H6": 0.11}, "work_function_eV": {"the_layer_alone": 4.85, "with_it": 5.23}, "moment_of_the_cell_μB": 0.73, "wavenumbers_cm-1": "34i 18i 32 42 43 47 53 77 81 104 125 140 150 188 195 243 288 2221", "to_the_nearest_spectators_Å": ["Br2–H(l) 2.69", "Br4–H(l) 3.29", "Br5–H(l) 3.37"]}}, "notes": ["The clean face's top is no saddle."], "doubts": ["Some of these results are doubtful; see the notes after them."], "notes_on_the_results": {"doubts": ["MoBr4*, with the layer, moves an atom of the slab by about 1.05 Å, so it doesn't simply lie on the face as that was cut.", "On PET-MAD 24 of 112 starts of MoBr4* on the clean face broke up, so it may split as it lands. Its state is only the lowest that stayed whole."]}, "run_times": ["a search for a fragment's layers with the learned potential PET-MAD (113 atoms): 2,880 s on 16 vCPUs (AMD EPYC).", "anneals by molecular dynamics, and relaxations with a learned potential, and not DFT (93 atoms): 134 s on one shared H100.", "relaxations with a learned potential, and not DFT (93 atoms): 2 s on one shared H100.", "rev-vdW-DF2 relaxation of a slab in our DFT code, 5 runs (93 atoms): 46 to 64 s each on 16 vCPUs (AMD EPYC).", "rev-vdW-DF2 single point on a slab in our DFT code, with a search for lower electronic states, 4 runs (93 to 99 atoms): 22 to 309 s each on 16 vCPUs (AMD EPYC).", "a search for a fragment's poses with the learned potential PET-MAD (89 atoms): 1,270 s on 16 vCPUs (AMD EPYC).", "a search for a step's saddles with the learned potential PET-MAD, 2 runs (90 to 99 atoms): 3,643 to 4,593 s each on 16 vCPUs (AMD EPYC).", "a search for a fragment's poses among spectators with the learned potential PET-MAD (98 atoms): 778 s on 16 vCPUs (AMD EPYC).", "rev-vdW-DF2 search for a saddle and its ends in our DFT code, with the learned potential PET-MAD choosing the steps (99 atoms): 8,274 s on 16 vCPUs (Intel Xeon).", "r²SCAN+rVV10 single point on a slab in our DFT code, with a search for lower electronic states, 2 runs (93 to 99 atoms): 157 to 695 s each on 16 vCPUs (AMD EPYC, Intel Xeon).", "optB88-vdW single point on a slab in our DFT code, with a search for lower electronic states, 2 runs (93 to 99 atoms): 42 to 215 s each on 16 vCPUs (AMD EPYC).", "RPBE single point on a slab in our DFT code, with a search for lower electronic states, 2 runs (93 to 99 atoms): 32 to 182 s each on 16 vCPUs (AMD EPYC).", "rev-vdW-DF2 force constants of an adsorbate by finite differences in our DFT code (99 atoms): 1,398 s on 16 vCPUs (Intel Xeon)."]}